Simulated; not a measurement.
{"formula": "Ba2BiFeSe5", "space_group": "Pnma", "property": "magnetic ordering temperature, exchange couplings and magnons", "method": {"name": "r²SCAN linear response, with a classical Monte Carlo", "program": "The DFT code and UppASD 6.0.2"}, "notes": ["The spins are turned slightly, with all the electrons free to relax, and the energy is mapped on E = −Σ J e·e over pairs of unit vectors, so a positive J favours parallel spins.", "The Curie–Weiss temperature is much rougher than an ordering temperature, and can have the wrong sign where couplings compete.", "A coupling's neighbours are the number of such pairs that an atom of its first site has, on average.", "With the same couplings, quantum spins S would have mean-field and Curie–Weiss temperatures (S + 1)/S times as large as these classical ones.", "An element's sites are numbered as they come in the structure.", "The values leave out spin–orbit coupling.", "The remaining notes are on the crystal's structure and ground state.", "Without a U, the gap in r²SCAN+rVV10 of a compound with moments on an open d shell can be several times too narrow.", "r²SCAN+rVV10 can choose the wrong magnetic order, or give one to a crystal that really has none."], "caution": "Some of these results are doubtful; see the notes after them.", "structure": {"cell": {"a": 12.631, "b": 9.175, "c": 9.185}, "sites": [["Ba", "8d", 0.1761, 0.0089, 0.1157], ["Bi", "4c", 0.4793, 0.25, 0.9724], ["Fe", "4c", 0.4022, 0.25, 0.3293], ["Se", "4c", 0.0052, 0.25, 0.961], ["Se", "4c", 0.2199, 0.25, 0.3857], ["Se", "4c", 0.2802, 0.25, 0.8709], ["Se", "8d", 0.0585, 0.5386, 0.6851]], "relaxed_in": "r²SCAN+rVV10", "starting_structure": "a calculated one from the Materials Cloud three-dimensional crystals database, as copied in the data set Massive Atomic Diversity"}, "values": {"neel_temperature_K": null, "mean_field_temperature_K": 54, "curie_weiss_temperature_K": -68, "model_keeps_the_order": true, "magnon_bandwidth_meV": 6.5, "fastest_magnon_speed_km_per_s": 2.9, "mean_spins_with_what_they_induce_μB": {"Fe": 4.94}, "chief_couplings": [{"pair": "Fe–Fe", "distance_Å": 6.08, "neighbours": 2, "spins": "opposed", "J_meV": -6.16}, {"pair": "Fe–Fe", "distance_Å": 6.48, "neighbours": 2, "spins": "half opposed", "J_meV": -0.42}, {"pair": "Fe–Fe", "distance_Å": 7.54, "neighbours": 4, "spins": "half opposed", "J_meV": -0.95}, {"pair": "Fe–Fe", "distance_Å": 7.98, "neighbours": 2, "spins": "parallel", "J_meV": 1.2}, {"pair": "Fe–Fe", "distance_Å": 9.18, "neighbours": 2, "spins": "parallel", "J_meV": -0.91}, {"pair": "Fe–Fe", "distance_Å": 9.18, "neighbours": 2, "spins": "opposed", "J_meV": -0.14}, {"pair": "Fe–Fe", "distance_Å": 9.98, "neighbours": 2, "spins": "half opposed", "J_meV": -0.3}, {"pair": "Fe–Fe", "distance_Å": 12.63, "neighbours": 2, "spins": "opposed", "J_meV": -1.58}]}, "ground_state": {"method": "r²SCAN+rVV10", "program": "dft", "energy_above_hull_meV_per_atom": 0, "magnetic_order": "antiferromagnetic"}, "notes_on_the_results": {"notes": ["In this calculation it is an insulator. The moments on Se1 (0.30 μB), Se2 (0.26 μB) and Se4 (0.22 μB) count as induced, and not as spins. Induced moments are by Hirshfeld's partitioning.", "All of one atom's couplings add up to: Fe +13.8 meV. In such a sum each counts as positive where it favours this order. The model fades them out between 7 and 14 Å, and each sum is of the faded ones, though the chief couplings are given whole. In the model, parallel spins lie 16 meV per spin above this order, with the structure held.", "In the model this order is stable against every small turn, so no spiral, canting or other order lies lower. But the DFT code, with all the couplings that its k-mesh gives and none faded out, warned that the order is unstable. So it is doubtful that the order holds, though the model keeps it.", "In a classical Monte Carlo (UppASD) it orders at 21 K, against 54 K in mean field. Many other orders have almost the same energy, and the order in which the simulated sample began may only be frozen in, so the Monte Carlo's figure is an upper bound.", "The magnons are from linear spin-wave theory without anisotropy. The long waves' speed in the slowest direction couldn't be settled.", "The response is on a k-mesh of 12 points, with a smearing of 0.05 eV.", "For Cr, Mn, Fe and Ni, r²SCAN's couplings are usually too strong (judging by Alaei et al., arXiv:2504.15764). Classical spins order too low, which partly hides that in the temperature."]}, "run_times": {"this_property": ["r²SCAN single point (72 atoms, 12 k-points, spin-polarised, light settings): 62 s on 16 vCPUs (AMD EPYC).", "r²SCAN single point with exchange couplings (72 atoms, 12 k-points, spin-polarised): 7.1 min on 60 vCPUs (Intel Xeon).", "UppASD, classical Heisenberg Monte Carlo temperature scan with the model's ground state and spin waves (8 spins and 168 couplings per cell, supercells of some thousands of spins): 3.0 min on 2 vCPUs (AMD EPYC).", "Together these used 7.5 vCPU-hours."]}}